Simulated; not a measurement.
{"formula": "CaPt2Au4", "space_group": "I4/mmm", "property": "Bader charges", "method": {"name": "r²SCAN, with Bader's analysis of the density", "program": "our DFT code", "known_error": "In our tests on over 100 crystals, our DFT code's and VASP's mean charges of an element differed by 0.01 e in the median, and by about 0.3 e at most, in perchlorates, where our DFT code's match a calculation with all the electrons."}, "notes": ["A Bader charge is not an oxidation state: in a salt it's usually smaller, and in an alloy it also counts how the atoms share the space.", "Our own script averages the atoms' charges, and gives any maximum of the density on a bond between two like atoms of a non-metal or metalloid to those atoms.", "Electrons between the atoms, as in an electride, count as an atom's unless the density has a maximum there.", "The values leave out spin–orbit coupling."], "structure": {"cell": {"a": 6.896, "c": 5.461}, "sites": [["Ca", "2a", 0, 0, 0], ["Pt", "4d", 0, 0.5, 0.25], ["Au", "8h", 0.2978, 0.2978, 0]], "relaxed_in": "r²SCAN", "starting_structure": "a calculated one from the Alexandria database"}, "values": {"mean_charges_e": {"Ca": 1.5, "Pt": -0.21, "Au": -0.27}, "mean_basin_volumes_Å3": {"Ca": 12.9, "Pt": 18.2, "Au": 20.1}}, "ground_state": {"method": "r²SCAN", "program": "our DFT code", "energy_above_hull_meV_per_atom": 39, "magnetic_order": "none"}, "run_times": {"this_property": ["Our DFT code, r²SCAN single point with Bader charges (7 atoms, 9×9×9 k-mesh): 16 s on 4 vCPUs (AMD EPYC)."]}}